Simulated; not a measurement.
{"reaction": "[NiF₃(H₂O)₃]⁻ + F⁻ ⇌ [NiF₄(H₂O)₂]²⁻ + H₂O", "what": "Binding of F⁻, to give Ni(II) with 4 × fluoride, at a net charge of −2", "ligand": {"name": "fluoride", "as_a_neutral_molecule": "HF", "SMILES_without_its_movable_protons,_and_with_its_donors_numbered": "[F-:1]"}, "about": "An equilibrium in water at 25 °C and infinite dilution, of the sort that decides what wet etches, cleans and polishes dissolve and keep in solution. A complex here has one central atom, and is given in its lowest form found, with whatever number of bound waters that has. Ions and ligands are crossed to fill series, so many of these species would really precipitate, polymerise or react further, or form too slowly to be seen, and none of that is considered.", "series": ["Binding of F⁻, to give M(II) with 4 × fluoride, at a net charge of −2", "Binding of L, with a charge of −1, to give Ni(II) with 4 × L, at a net charge of −2", "Binding of F⁻, to give Ni(II) with n × fluoride, at a net charge of +2 − n"], "method": {"solvent": "There are two models of the water, both inside a continuum. The fuller one gives each solute 12 explicit outer waters, beyond any that are bound to its centre. The other has no outer waters. The continuum has no hydrogen bonds, and hydrates small or highly charged ions too weakly, so without outer waters a reaction that neutralises charge is often too favourable by many powers of ten.", "structures": "The learned potential OrbMol-v2, with a cheap continuum and corrections from DFT, searched the number of bound waters, the donors, the protons' places, the shape and the conformation. The lowest forms were then relaxed in B3LYP-D4 by PySCF, in C-PCM water with SMD's radii, with def2-SVP on H to F, def2-TZVP on heavier atoms (less the main groups' f functions), and diffuse functions on N, chalcogens and halogens. They were ranked by their free energy in ωB97M-V, the main method, less 8 kJ/mol for each bound water, which is our estimate of its gain from outer waters. The lowest was given outer waters, as were any close second and any likely form with one or two more bound waters, which may last only among outer ones. The lowest of those was then taken, by that method and the potential's vibrations, or by DFT's own where those were in doubt. It's used in every method. The model with no outer waters uses the form from which that cluster was begun, which needn't be its own lowest. Except under its clusters, a species is described below as it is with no outer waters.", "outer_waters": "The learned potential searched about 250 arrangements of the outer waters on that form, and B3LYP-D4 relaxed the whole of the likeliest cluster in which the solute keeps its protons and ligands. Its vibrations are from one-sided differences of DFT's forces, less the potential's estimate of their anharmonic error. A solute X has the chemical potential of X(H₂O)₁₂, less that of (H₂O)₁₂ at a twelfth of the liquid's concentration. One minimum so stands for the liquid's many arrangements. Bound waters may come off as it relaxes, which leaves more than 12 outer ones, and those further ones are subtracted at water's own chemical potential. The solute's conformation isn't searched again among the waters, so it may keep an inner hydrogen bond that they would really open. A free ligand, or an ion with only water's ligands, usually has the mean of two or three independent searches. Any CCSD(T) value with outer waters is ωB97M-V's, plus what CCSD(T) changes in the reaction without them, in which each proton is for this counted as H₃O⁺ less H₂O. There is none if a species has another form among the waters.", "free_energies": "All methods share the terms for nuclear motion: a rigid rotor with B3LYP-D4's unscaled harmonic vibrations, from differences of its forces, with Grimme's free-rotor entropy for modes under about 100 cm⁻¹. Small imaginary wavenumbers, which waters' nearly free turns often give, count as real. The terms include the spin's multiplicity and the symmetry number, which for a complex and its clusters is that of its donors on the nearest ideal polyhedron, halved if it's chiral and its ligand isn't. A linear complex has the whole molecule's, if that is larger. Other forms, conformers and orbital degeneracy aren't counted. Solutes are at 1 mol/L, and water is the pure liquid.", "stand_ins": "So it searched again, with a closed-shell element standing in for the centre, for the forms and outer waters of [NiF₃(H₂O)₃]⁻, and for the forms and outer waters of [NiF₄(H₂O)₂]²⁻. DFT relaxed both results with the real element, and the second was taken if it was clearly lower or a new form.", "energies": "Final energies are single points by PySCF, in the def2-TZVPD basis with density fitting, in SMD's continuum of water at 25 °C, with SMD18's radii for Br and I and at least 2 Å for each metal. Elements past Kr have def2's scalar-relativistic core potentials, and there is no other relativity, no spin–orbit coupling and no counterpoise correction. The second continuum is C-PCM, with 1.2 times the van der Waals radii (1.32 Å for H, and at least 2.4 Å for metals) and no surface tensions. The values in a vacuum are on the same structures. There most ions with two or more negative charges don't bind their last electrons, which only the basis holds in. Open shells are unrestricted. Several fillings of the centre's open shell were tried where its levels lie close. ", "water": "With outer waters, a water molecule's chemical potential is the step from (H₂O)₁₂ to (H₂O)₁₃, by the means of about 16 searches of each. Without them, it's that of one molecule in the continuum, at 55.34 mol/L.", "properties": "Charges, spins and Wiberg's bond orders are of ωB97M-V's orbitals in SMD, in intrinsic atomic orbitals that are built on the free atoms' Hartree–Fock orbitals. The frontier levels are that calculation's too, where the lowest empty one is often a diffuse state, and the dipole is about the centre of mass.", "tests": "Of 464 species that were searched again with twice the starts, 13 came out over 14 kJ/mol lower with outer waters, which is 2.5 powers of ten in a constant, and 13 as much higher. The largest fall was 25 kJ/mol. Of 925 searches of outer waters on ions that had several, 1 ended over 25 kJ/mol above their middle one, or the lower of two. Such a stray is left out, but wouldn't be noticed in a complex with a ligand, which nearly always has only one. In 189 reactions with no outer waters, ωB97M-V/def2-QZVPPD was 2.9 kJ/mol from the main method on average (4.2% of their free energies' mean size). In 189 reactions with no outer waters, ωB97M-V by Psi4 was 0.9 kJ/mol from the main method on average (1.3% of their free energies' mean size).", "runs": "The runs below include those on rival forms, whose warnings needn't apply to the forms that are used."}, "results": [{"model": "with 12 outer waters", "equation": "[NiF₃(H₂O)₃]⁻ + F⁻ ⇌ [NiF₄(H₂O)₂]²⁻ + H₂O", "known_error": "Against 553 binding constants that were measured, or follow from measured constants, ωB97M-V's values with 12 outer waters were 2.5 powers of ten off on average (50% of their mean size), with a mean error of +1.8. The other methods' average misses were: PBE0-D3(BJ) 3.3, r²SCAN-D4 2.9, CCSD(T) 2.5 (on 131). Between like-charged cases that differ only in the ion or the ligand, the 2741 changes were off by 67% of their measured mean size, and 92% of the 1754 of a power of ten or more had the right sign. Within one oxidation state, the 2708 changes were off by 67% of their measured mean size, and 92% of the 1736 of a power of ten or more had the right sign. The check of ωB97M-V, whose marks were 2 powers of ten, 50% and 85%, was missed. For the 270 with a ligand that we class, like this one, as binding by one donor, the mean error was +0.3, with a standard deviation of 1.9. For the 12 with this case's charges, the mean error was −0.8, with a standard deviation of 2.0. For the 43 with this ion, the mean error was +3.4, with a standard deviation of 2.5. For the 44 with this ligand, the mean error was +0.1, with a standard deviation of 1.5.", "scatter": "Independent searches of one solute's outer waters scatter by about 6 kJ/mol, which here is a standard deviation of about 1.5 in the value.", "log₁₀ K of binding": {"ωB97M-V": -2.7, "PBE0-D3(BJ)": -3.1, "r²SCAN-D4": -2.6}, "agreement": "The 3 methods agree in sign, and span 0.5, or 19% of ωB97M-V's value. They share the structures and the model of the water, whose errors aren't in that spread."}, {"model": "with no outer waters", "equation": "[NiF₃(H₂O)₃]⁻ + F⁻ ⇌ [NiF₄(H₂O)₂]²⁻ + H₂O", "known_error": "Against 553 binding constants that were measured, or follow from measured constants, ωB97M-V's values with no outer waters were 9.3 powers of ten off on average (185% of their mean size), with a mean error of +9.3. The other methods' average misses were: PBE0-D3(BJ) 10.0, r²SCAN-D4 10.1, LC-ωPBE-D3(BJ) 10.4, CCSD(T) 9.1 (on 188). Between like-charged cases that differ only in the ion or the ligand, the 2741 changes were off by 121% of their measured mean size, and 93% of the 1754 of a power of ten or more had the right sign. Within one oxidation state, the 2708 changes were off by 120% of their measured mean size, and 93% of the 1736 of a power of ten or more had the right sign. The check of ωB97M-V, whose marks were 2 powers of ten, 50% and 85%, was missed. For the 270 with a ligand that we class, like this one, as binding by one donor, the mean error was +6.9, with a standard deviation of 5.1. For the 12 with this case's charges, the mean error was +3.5, with a standard deviation of 5.4. For the 43 with this ion, the mean error was +9.3, with a standard deviation of 5.4. For the 44 with this ligand, the mean error was +14.4, with a standard deviation of 3.7.", "log₁₀ K of binding": {"ωB97M-V": 6.0, "PBE0-D3(BJ)": 6.2, "r²SCAN-D4": 6.9, "LC-ωPBE-D3(BJ)": 5.5}, "agreement": "The 4 methods agree in sign, and span 1.4, or 23% of ωB97M-V's value. They share the structures and the model of the water, whose errors aren't in that spread.", "in_another_continuum": {"ωB97M-V in C-PCM": 5.3}}], "free_energy's_parts_kJ_per_mol": {"ωB97M-V energy in a vacuum": 188.3, "ωB97M-V SMD solvation": -221.3, "B3LYP-D4 nuclear motion, with spin and symmetry": -1.5, "total with no outer waters": -34.5, "ωB97M-V change to the model with outer waters": 49.7, "total with 12 outer waters": 15.1}, "species": [{"species": "[NiF₃(H₂O)₃]⁻", "spin": "triplet", "spins_tried": ["triplet"], "ωB97M-V_⟨S²⟩": 2.003, "coordination_number": 6, "shape": "octahedral", "opposite_each_other": ["F and H₂O", "F and H₂O", "F and H₂O"], "bonds_to_the_centre": [{"donor": "F", "B3LYP-D4_lengths_Å": [1.985, 1.994, 2.005], "ωB97M-V_bond_orders": [0.2, 0.2, 0.19]}, {"donor": "H₂O", "B3LYP-D4_lengths_Å": [2.155, 2.169, 2.183], "ωB97M-V_bond_orders": [0.13, 0.13, 0.12]}], "ωB97M-V_charges_e": {"Ni": 1.42, "F, on average": -0.85, "H₂O, on average": 0.04}, "ωB97M-V_spin_on_the_centre": 1.79, "most_positive_proton": {"on": "O", "ωB97M-V_charge_e": 0.424, "B3LYP-D4_bond_length_Å": 0.971}, "ωB97M-V_levels_eV": {"highest filled": -10.013, "lowest empty": 0.795}, "ωB97M-V_dipole_D": 11.5, "ωB97M-V_SMD_solvation_energy_kJ_per_mol": -374.1, "B3LYP-D4_zero_point_energy_kJ_per_mol": 203.3, "symmetry_number": 3, "searched": {"relaxations by the learned potential": 704, "constitutions ranked by DFT": 29, "forms that DFT began to relax": 30}, "other_forms": [{"form": "[NiF₃(H₂O)₂]⁻", "spin": "triplet", "shape": "square pyramidal", "donors": {"F": 3, "H₂O": 2}, "free_energy_above_it_with_no_outer_waters_kJ_per_mol": {"ωB97M-V": 5.3, "PBE0-D3(BJ)": 2.0, "r²SCAN-D4": 12.0, "LC-ωPBE-D3(BJ)": -0.5}}], "its_clusters_with_outer_waters": [{"hydrogen_bonds_given_to_the_outer_waters": 6, "hydrogen_bonds_taken_from_them": 9, "ωB97M-V_charge_on_them_e": -0.26, "B3LYP-D4_bonds_to_the_centre_Å": {"F": [2.024, 2.055, 2.065], "H₂O": [2.098, 2.105, 2.135]}, "ωB97M-V_chemical_potential_less_that_with_no_outer_waters_kJ_per_mol": -88.4}]}, {"species": "F⁻", "spin": "singlet", "ωB97M-V_most_negative_donor's_charge_e": -1.0, "ωB97M-V_levels_eV": {"highest filled": -10.196, "lowest empty": 3.901}, "ωB97M-V_dipole_D": 0.0, "ωB97M-V_SMD_solvation_energy_kJ_per_mol": -358.7, "B3LYP-D4_zero_point_energy_kJ_per_mol": 0.0, "symmetry_number": 1, "its_clusters_with_outer_waters": [{"hydrogen_bonds_given_to_the_outer_waters": 0, "hydrogen_bonds_taken_from_them": 5, "ωB97M-V_charge_on_them_e": -0.36, "ωB97M-V_chemical_potential_less_that_with_no_outer_waters_kJ_per_mol": -73.5}, {"hydrogen_bonds_given_to_the_outer_waters": 0, "hydrogen_bonds_taken_from_them": 4, "ωB97M-V_charge_on_them_e": -0.35, "ωB97M-V_chemical_potential_less_that_with_no_outer_waters_kJ_per_mol": -68.4}, {"hydrogen_bonds_given_to_the_outer_waters": 0, "hydrogen_bonds_taken_from_them": 4, "ωB97M-V_charge_on_them_e": -0.33, "ωB97M-V_chemical_potential_less_that_with_no_outer_waters_kJ_per_mol": -70.5}]}, {"species": "[NiF₄(H₂O)₂]²⁻", "spin": "triplet", "spins_tried": ["triplet", "singlet"], "ωB97M-V_⟨S²⟩": 2.003, "coordination_number": 6, "shape": "distorted octahedral", "opposite_each_other": ["F and F", "F and H₂O", "F and H₂O"], "bonds_to_the_centre": [{"donor": "F", "B3LYP-D4_lengths_Å": [1.974, 1.977, 2.044, 2.045], "ωB97M-V_bond_orders": [0.21, 0.21, 0.16, 0.16]}, {"donor": "H₂O", "B3LYP-D4_lengths_Å": [2.274, 2.283], "ωB97M-V_bond_orders": [0.1, 0.1]}], "ωB97M-V_charges_e": {"Ni": 1.44, "F, on average": -0.85, "H₂O, on average": -0.02}, "ωB97M-V_spin_on_the_centre": 1.8, "most_positive_proton": {"on": "O", "ωB97M-V_charge_e": 0.412, "B3LYP-D4_bond_length_Å": 0.97}, "ωB97M-V_levels_eV": {"highest filled": -9.8, "lowest empty": 0.978}, "ωB97M-V_dipole_D": 6.72, "ωB97M-V_SMD_solvation_energy_kJ_per_mol": -923.2, "B3LYP-D4_zero_point_energy_kJ_per_mol": 142.7, "symmetry_number": 2, "searched": {"relaxations by the learned potential": 1408, "constitutions ranked by DFT": 29, "forms that DFT began to relax": 41}, "other_forms": [{"form": "[NiF₄(H₂O)]²⁻", "spin": "triplet", "shape": "square pyramidal", "donors": {"F": 4, "H₂O": 1}, "free_energy_above_it_with_no_outer_waters_kJ_per_mol": {"ωB97M-V": 2.8, "PBE0-D3(BJ)": -0.5, "r²SCAN-D4": 8.8, "LC-ωPBE-D3(BJ)": -2.9}}, {"form": "[NiF₄]²⁻", "spin": "triplet", "shape": "tetrahedral", "donors": {"F": 4}, "free_energy_above_it_with_no_outer_waters_kJ_per_mol": {"ωB97M-V": 7.8, "PBE0-D3(BJ)": 0.6, "r²SCAN-D4": 19.9, "LC-ωPBE-D3(BJ)": -4.1}}], "B3LYP-D4_harmonic_wavenumbers_cm⁻¹": "99 106 110 123 144 159 161 177 189 209 209 343 360 365 369 379 404 429 444 762 769 1576 1578 3390 3392 3805 3808", "B3LYP-D4_atoms_Å": "Ni 0.000 0.000 0.000; F -0.871 -1.806 0.396; F 1.095 -0.627 -1.519; F 0.983 1.766 0.312; F -1.493 0.773 -1.039; O -0.827 0.943 1.897; O 1.371 -1.157 1.413; H 2.114 -1.480 0.879; H -0.178 1.615 1.572; H 0.631 -1.789 1.231; H -1.700 1.314 1.694", "its_clusters_with_outer_waters": [{"hydrogen_bonds_given_to_the_outer_waters": 4, "hydrogen_bonds_taken_from_them": 10, "ωB97M-V_charge_on_them_e": -0.53, "B3LYP-D4_bonds_to_the_centre_Å": {"F": [2.028, 2.044, 2.047, 2.067], "H₂O": [2.128, 2.13]}, "ωB97M-V_chemical_potential_less_that_with_no_outer_waters_kJ_per_mol": -118.6}], "the_first_cluster's_B3LYP-D4_atoms_Å": "Ni 0.000 0.000 0.000; F -1.051 -1.768 -0.204; F 1.195 -0.472 -1.593; F 1.054 1.731 0.270; F -1.347 0.946 -1.184; O -1.194 0.398 1.715; O 1.368 -0.948 1.330; H 2.221 -1.070 0.852; H -0.835 1.203 2.157; H 1.044 -1.856 1.535; H -2.091 0.648 1.391; O -0.002 -3.335 1.601; H -0.480 -2.858 0.874; H 0.415 -4.097 1.172; O -1.077 -3.214 -2.471; H -0.545 -2.680 -3.098; H -1.064 -2.680 -1.644; O 3.522 -0.974 -0.416; H 2.732 -0.866 -0.998; H 3.745 -0.044 -0.179; O -0.478 2.327 -3.215; H 0.495 2.176 -3.193; H -0.813 1.837 -2.416; O 3.658 1.725 0.265; H 2.662 1.752 0.285; H 3.932 1.864 1.184; O -3.660 -1.860 0.147; H -3.816 -2.272 1.010; H -2.675 -1.857 0.039; O 0.152 2.670 2.502; H 0.803 2.509 3.202; H 0.603 2.397 1.656; O 2.216 1.592 -2.976; H 1.888 0.877 -2.383; H 2.457 1.109 -3.796; O -3.510 0.935 0.285; H -3.742 -0.020 0.254; H -2.775 1.011 -0.377; O -1.266 0.440 -4.995; H -1.000 0.705 -5.888; H -0.994 1.197 -4.408; O 0.526 -1.405 -3.966; H -0.147 -0.784 -4.336; H 0.748 -1.039 -3.072; O 2.627 -0.106 -5.209; H 3.441 -0.627 -5.140; H 1.921 -0.683 -4.826"}], "run_times": ["a search by a learned potential (OrbMol-v2, with a cheap continuum), with single points by B3LYP-D4 in C-PCM water in PySCF, 4 runs (3 to 13 atoms): 18 to 128 s each on 8 vCPUs (AMD EPYC, Intel Xeon).", "relaxation of the likeliest forms by B3LYP-D4 in C-PCM water, in PySCF, 9 runs (8 to 13 atoms): 148 to 1,050 s each on 8 vCPUs (AMD EPYC, Intel Xeon).", "a search by a learned potential (OrbMol-v2, with a cheap continuum), with single points and forces by B3LYP-D4 in C-PCM water in PySCF, 3 runs (11 to 13 atoms): 121 to 274 s each on 8 vCPUs (AMD EPYC).", "a search by a learned potential (OrbMol-v2, with a cheap continuum and a closed-shell stand-in for the centre), with single points by B3LYP-D4 in C-PCM water in PySCF (10 atoms): 72 s on 8 vCPUs (AMD EPYC).", "a search by a learned potential (OrbMol-v2, with a cheap continuum and a closed-shell stand-in for the centre), with single points and forces by B3LYP-D4 in C-PCM water in PySCF, 5 runs (8 to 13 atoms): 80 to 439 s each on 8 vCPUs (AMD EPYC, Intel Xeon).", "relaxation of the likeliest forms by B3LYP-D4 in C-PCM water, in PySCF, 4 runs (3 to 8 atoms): 17 to 445 s each on 4 vCPUs (AMD EPYC).", "vibrations by B3LYP-D4 in C-PCM water, in PySCF, 4 runs (3 to 10 atoms): 5 to 234 s each on 4 vCPUs (AMD EPYC).", "def2-TZVPD single points in PySCF, in four functionals in SMD water, and in ωB97M-V also in C-PCM and a vacuum, 18 runs (1 to 13 atoms): 8 to 435 s each on 4 vCPUs (AMD EPYC, Intel Xeon).", "vibrations by B3LYP-D4 in C-PCM water, in PySCF, 2 runs (11 to 13 atoms): 135 to 176 s each on 16 vCPUs (AMD EPYC, Intel Xeon).", "a search of outer waters by a learned potential (OrbMol-v2, with a cheap continuum), 5 runs (37 to 49 atoms): 409 to 502 s each on 32 vCPUs (AMD EPYC, Intel Xeon).", "relaxation with outer waters by B3LYP-D4 in C-PCM water, in PySCF, 7 runs (37 to 49 atoms): 219 to 1,553 s each on 16 vCPUs (AMD EPYC).", "a search of outer waters by a learned potential (OrbMol-v2, with a cheap continuum), with a closed-shell stand-in for the centre, 2 runs (47 to 49 atoms): 775 to 1,306 s each on 32 vCPUs (AMD EPYC, Intel Xeon).", "vibrations with outer waters by B3LYP-D4 in C-PCM water, in PySCF, 8 runs (37 to 49 atoms): 590 to 1,855 s each on 32 vCPUs (AMD EPYC, Intel Xeon).", "def2-TZVPD single points in PySCF, in three functionals in SMD water, 2 runs (47 to 49 atoms): 960 to 1,235 s each on 16 vCPUs (AMD EPYC).", "single point by B3LYP-D4 in C-PCM water, in PySCF (1 atoms): 10 s on 4 vCPUs (AMD EPYC).", "def2-TZVPD single points in PySCF, in three functionals in SMD water, 3 runs (37 atoms): 510 to 528 s each on 8 vCPUs (AMD EPYC)."]}